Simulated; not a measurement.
{"formula": "BiSnBS4", "space_group": "P2_1", "property": "Mössbauer parameters", "of": {"nucleus": "119Sn"}, "method": {"name": "r²SCAN+rVV10", "program": "dft", "known_error": "In our tests its isomer shifts missed 27 measured ones by 0.12 mm/s on average, and its splittings were typically a quarter off, and too large for tin(II)."}, "notes": ["The parameters are for atoms at rest. Velocities are for the γ ray of 23.87 keV. The splitting has the sign of eQVzz, for the excited level's tabulated quadrupole moment Q of −132 mb (Stone, IAEA, INDC(NDS)-0833, 2021).", "The isomer shift is against CaSnO₃ or SnO₂, from the density at the nucleus by a straight line that is fitted to the measured shifts of 27 sites. How well it ranks similar crystals hasn't been tested.", "Spin–orbit coupling is left out, which can move the gradients at and beside Bi and Sn. In our tests it moved some heavy elements' by next to nothing, and Bi's in Bi₂Se₃ by over half.", "The remaining notes are on the crystal's structure and ground state.", "Without spin–orbit coupling, the gap in r²SCAN+rVV10 of a compound of Pb, Bi or Po can be far wider than the real one, as it is in PbTe and Bi₂Te₃.", "With spin–orbit coupling a gap in r²SCAN+rVV10 is usually too narrow, so it needn't be nearer the real one than the gap without."], "values": {"sites": {"Sn": {"isomer_shift_mm_per_s": 3.53, "quadrupole_splitting_mm_per_s": 0.97, "Vzz_1e21_V_per_m2": -11.7, "asymmetry": 0.22, "Vzz_axis": "at 51° to its shortest bond (to S)"}}}, "structure": {"cell": {"a": 5.979, "b": 6.267, "c": 9.124, "beta": 107.63}, "sites": [["Bi", "2a", 0.1919, 0, 0.355], ["Sn", "2a", 0.2301, 0.0724, 0.9426], ["B", "2a", 0.3468, 0.4963, 0.3032], ["S", "2a", 0.0651, 0.4929, 0.3398], ["S", "2a", 0.0967, 0.4801, 0.9218], ["S", "2a", 0.4931, 0.251, 0.2826], ["S", "2a", 0.5035, 0.7403, 0.2988]], "relaxed_in": "r²SCAN+rVV10", "starting_structure": "a guess, made by putting other elements into another crystal's structure, and relaxing or resizing it with learned potentials"}, "ground_state": {"method": "r²SCAN+rVV10", "program": "dft", "energy_above_hull_meV_per_atom": 0, "magnetic_order": "none"}, "notes_on_the_results": {"notes": ["By Löwdin's projections, Sn's valence shell holds 1.85 s and 1.65 p electrons, of which the p orbital along the axis of Vzz holds 0.65 electrons, and the two across it 0.50 each on average. These counts move charge from anions to cations, so they compare only between sites with like neighbours, and to about 0.03 electron. In our tests an imbalance of under 0.2 electron followed the gradient poorly. In a few test crystals an s electron was worth about +3.6 mm/s of shift, and a p electron −0.4."]}, "run_times": {"this_property": ["r²SCAN+rVV10 single point with electric field gradients (14 atoms, 120 k-points): 15 s on 16 vCPUs (AMD EPYC).", "r²SCAN+rVV10 single point (14 atoms, 120 k-points): 18 s on 16 vCPUs (AMD EPYC).", "Together these used 8.8 vCPU-minutes."]}}